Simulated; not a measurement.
{"formula": "MnPdO6", "space_group": "P1", "property": "one free layer's structure and bands, and the energy to peel it off the crystal", "method": {"name": "r²SCAN+rVV10, with HSE06 for the gap that is marked so", "program": "dft", "known_error": "Layers with moments or a Hubbard U are all but untested against measurement, and in our tests of r²SCAN+rVV10 on others its exfoliation energies lay within the wide scatter of measurements for three crystals and 35% under the one measurement for a fourth, the gaps of 11 monolayers were on average a fifth narrower than tunnelling spectra give on a substrate (which itself narrows them), and the ionisation energies of three dichalcogenides were within 0.15 eV of the usual values on a substrate, so that with the narrow gaps their affinities came out 0.4 to 0.6 eV too large, while wide-gap BN's ionisation energy was 1.5 eV too small. Those tests were all without HSE06."}, "notes": ["The gap is called direct or indirect in the zone of the layer's magnetic cell.", "Here k is in the reciprocal vectors of the layer's cell.", "The layer is polar, so its ionisation energies and affinities are for its lower face and then its upper one, by the heights in its structure.", "The layer's values leave out spin–orbit coupling.", "The free layer keeps the order of spins that it has within the crystal, and no other was tried.", "The shortest contact between the crystal's layers is O–O.", "The layer was relaxed with about 14 Å of vacuum between its images, keeping its symmetry, and wasn't tested for distortions or unstable vibrations. Its cell is converged to about 0.3% by its stress, with any steps made between relaxations in fixed cells.", "The space group and the ground state are the bulk crystal's, as are the sizes of the errors in the later notes, though their warnings about the method hold for the layer too.", "The remaining notes are on the crystal's structure and ground state.", "Without a U, the gap in r²SCAN+rVV10 of a compound with moments on an open d shell can be several times too narrow.", "r²SCAN+rVV10 can choose the wrong magnetic order, or give one to a crystal that really has none."], "caution": "Some of these results are doubtful; see the notes after them.", "structure": {"free_layer": {"layer_group_in_its_standard_setting": "p1", "cell": {"a": 4.919, "b": 8.665, "gamma": 92.57}, "columns": ["element", "x", "y", "height_Å", "moment_within_its_sphere_μB"], "atoms": [["Mn", 0.042, 0.0132, 0.147, 1.11], ["Mn", 0.542, 0.5132, 0.147, -1.11], ["Pd", 0.4989, 0.8337, -0.051, 0.06], ["Pd", 0.9989, 0.3337, -0.051, -0.06], ["O", 0.3273, 0.3488, -1.069, -0.74], ["O", 0.8273, 0.8488, -1.069, 0.74], ["O", 0.2962, 0.9858, -1.034, -0.15], ["O", 0.7962, 0.4858, -1.034, 0.15], ["O", 0.3457, 0.6419, -0.949, -0.58], ["O", 0.8457, 0.1419, -0.949, 0.58], ["O", 0.1951, 0.5001, 0.88, -0.48], ["O", 0.6951, 0.0002, 0.88, 0.48], ["O", 0.1538, 0.8497, 0.947, -0.28], ["O", 0.6538, 0.3497, 0.947, 0.28], ["O", 0.1476, 0.1624, 1.069, -0.07], ["O", 0.6476, 0.6624, 1.069, 0.07]], "relaxed_in": "r²SCAN+rVV10"}, "bulk_crystal": {"cell": {"a": 4.582, "b": 4.901, "c": 4.92, "alpha": 117.4, "beta": 100.11, "gamma": 100.8}, "sites": [["Mn", "1a", 0, 0, 0], ["Pd", "1a", 0.9627, 0.6265, 0.3496], ["O", "1a", 0.1766, 0.0289, 0.3879], ["O", "1a", 0.1936, 0.7324, 0.7819], ["O", "1a", 0.2181, 0.3666, 0.1082], ["O", "1a", 0.7295, 0.857, 0.6307], ["O", "1a", 0.7339, 0.5715, 0.9537], ["O", "1a", 0.7526, 0.1779, 0.2463]], "relaxed_in": "r²SCAN+rVV10", "starting_structure": "a calculated one from the Open Quantum Materials Database"}}, "values": {"exfoliation_energy_meV_per_Å2": 22.8, "exfoliation_energy_meV_per_atom": 61, "layer_band_gap_eV": 0.82, "layer_gap_is_direct": null, "layer_least_direct_gap_eV": 0.88, "layer_least_direct_gap_at": "a point near k = (0.15, 0.47)", "layer_band_gap_hse06_eV": 1.88, "layer_ionisation_energy_eV": [8.62, 8.2], "layer_electron_affinity_eV": [7.8, 7.37], "layer_step_in_vacuum_level_eV": 0.42, "layer_magnetic_order": "antiferromagnetic", "layer_thickness_between_outermost_nuclei_Å": 2.14, "layer_strain_when_freed_percent": {"least": -0.5, "greatest": 0.0}, "layer_spacing_in_the_crystal_Å": 4.29, "shortest_contact_between_layers_Å": 2.73}, "ground_state": {"method": "r²SCAN+rVV10", "program": "dft", "energy_above_hull_meV_per_atom": 578, "magnetic_order": "antiferromagnetic"}, "notes_on_the_results": {"notes": ["The layer's gap comes out indirect, with its valence top at a point near k = (0.2, −0.5) and its conduction bottom at Γ, but by under 0.1 eV, too little for the method to settle.", "In HSE06, by the DFT code, at the same positions and without spin–orbit coupling or a dipole correction, the layer's gap is 1.88 eV. The crystal's gap in HSE06 is 1.95 eV.", "The cell given is the layer's magnetic one, with 2 times the area of its chemical cell.", "The remaining notes are on the crystal's structure and ground state.", "The crystal's relaxation began in space group C2 with 8 atoms in the primitive cell, and didn't keep that symmetry.", "Started from a learned potential's guess instead, DFT relaxes the crystal into another form, with space group P1 and 11.27 Å³ per atom, which is 10 meV per atom lower, and which the energy above the hull doesn't count."]}, "run_times": {"this_property": ["r²SCAN+rVV10 single point, 11 runs (16 atoms, spin-polarised): from 25 s (28 k-points, cell with vacuum) to 57 s (252 k-points) on 16 vCPUs (AMD EPYC), summing to 7.7 min.", "r²SCAN+rVV10 relaxation in a fixed cell, 5 runs (16 atoms, 28 k-points, spin-polarised, cell with vacuum): from 30 s to 56 s (both of those: 8 steps) on 16 vCPUs (AMD EPYC), summing to 4.0 min.", "r²SCAN+rVV10 single point with band energies, 2 runs (16 atoms, 28 k-points, spin-polarised, cell with vacuum): 49 s (bands at 46 k-points) and 1.8 min (bands at 122 k-points) on 16 vCPUs (AMD EPYC).", "HSE06 single point with band energies (16 atoms, 18 k-points, bands at 3 k-points, spin-polarised, cell with vacuum): 68 s on 32 vCPUs (AMD EPYC).", "HSE06 single point with band energies (16 atoms, 50 k-points, bands at 3 k-points, spin-polarised): 2.0 min on 16 vCPUs (AMD EPYC).", "Together these used 4.9 vCPU-hours."]}}